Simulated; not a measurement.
{"formula": "Na3Rh(NO2)6", "space_group": "R-3m", "property": "phonon spectrum", "method": {"name": "harmonic phonons by finite displacements in r²SCAN", "program": "The DFT code for the forces and phonopy 4.13 for the interpolation, with our own scripts for the force constants and sums", "known_error": "In our tests of r²SCAN on insulators without moments, the highest optical frequency at Γ, without any longitudinal shift, was typically 1.3% from the measured one (91 crystals) and the entropy at 298 K 1.2% (62), with nine in ten within about 6 and 4%, but one soft polar mode was 30% too low."}, "notes": ["The force constants are from frozen waves at 4 distinct wavevectors, on a superlattice that is at least 13 Å across.", "The LO–TO splitting is from Born charges and ε∞ found by perturbation theory with r²SCAN.", "The optical frequencies at Γ are without the shift of the longitudinal modes.", "The sums over the modes are given whether or not the crystal survives to each temperature, and leave out anharmonicity and thermal expansion.", "An instability between the calculated wavevectors could be missed, as could a weak one to a uniform strain.", "The Debye temperature is that of a Debye spectrum with the same mean frequency, and can lie far from the usual one, which rests on the sound waves.", "The dispersion's lines are in the reciprocal axes of the conventional cell, and run from Γ up to the wave that doubles the primitive cell. A point with * is interpolated, which is least sure for the lowest branches, and can make a real mode imaginary. At ζ = 0 the longitudinal modes have their shift for that direction.", "Wavevectors q are in the reciprocal axes of the conventional cell.", "The remaining notes are on the crystal's structure and ground state.", "In our tests on compounds of Rh, Ir, Pd, Pt or Au with oxygen or a halogen, the gap in r²SCAN was typically 30 to 50% narrower than HSE06's, which may itself be too wide."], "caution": "Some of these results are doubtful; see the notes after them.", "values": {"has_imaginary_modes": null, "highest_frequency_cm-1": 1539, "optical_frequencies_at_gamma_cm-1": [26, 66, 66, 69, 74, 74, 126, 126, 129, 147, 147, 157, 158, 165, 165, 171, 172, 172, 181, 182, 182, 214, 214, 223, 223, 236, 256, 257, 257, 264, 264, 276, 276, 285, 306, 317, 361, 361, 428, 491, 543, 543, 618, 640, 640, 850, 850, 858, 862, 862, 876, 1347, 1347, 1359, 1363, 1363, 1428, 1440, 1440, 1453, 1453, 1463, 1496], "highest_longitudinal_frequency_at_gamma_cm-1": 1539, "frequencies_at_zone_boundary_cm-1": {"q = (1/2, 0, 1/2)": [35, 50, 67, 78, 78, 79, 91, 97, 113, 115, 122, 126, 147, 148, 149, 153, 156, 163, 164, 172, 182, 184, 196, 198, 203, 204, 217, 222, 231, 252, 257, 259, 259, 274, 278, 279, 287, 305, 308, 361, 367, 427, 496, 542, 543, 618, 639, 642, 851, 854, 859, 859, 868, 874, 1348, 1351, 1353, 1360, 1386, 1426, 1441, 1456, 1456, 1469, 1478, 1487], "q = (0, 1/2, 1)": [54, 62, 81, 84, 87, 97, 101, 101, 114, 114, 126, 136, 139, 145, 154, 156, 160, 164, 173, 174, 178, 184, 188, 194, 196, 206, 208, 214, 236, 252, 255, 261, 263, 269, 272, 274, 288, 298, 305, 359, 367, 428, 498, 538, 544, 617, 641, 642, 851, 859, 861, 862, 864, 873, 1346, 1354, 1361, 1364, 1368, 1424, 1427, 1447, 1448, 1473, 1497, 1508], "q = (0, 0, 3/2)": [64, 68, 70, 70, 99, 106, 106, 108, 108, 138, 138, 152, 157, 157, 157, 157, 162, 163, 168, 168, 180, 185, 185, 192, 192, 199, 199, 200, 237, 256, 259, 259, 265, 265, 274, 274, 280, 299, 311, 359, 359, 430, 499, 541, 541, 614, 643, 643, 856, 856, 860, 860, 868, 873, 1350, 1350, 1362, 1362, 1365, 1429, 1429, 1430, 1445, 1445, 1523, 1536]}, "dispersion_cm-1": {"(ζ, 0, 0)": {"ζ = 0": [0, 0, 0, 26, 66, 66, 69, 74, 74, 126, 129, 133, 147, 157, 158, 161, 165, 165, 171, 172, 181, 182, 182, 183, 214, 214, 223, 231, 236, 256, 257, 257, 264, 276, 276, 278, 285, 306, 317, 361, 368, 428, 491, 543, 543, 618, 640, 642, 850, 850, 858, 862, 866, 876, 1347, 1347, 1359, 1363, 1394, 1428, 1440, 1440, 1453, 1463, 1463, 1496], "ζ = 3/4*": [55, 64, 71, 78, 83, 92, 99, 100, 115, 116, 129, 137, 148, 152, 156, 156, 157, 163, 166, 172, 177, 184, 194, 195, 198, 202, 207, 212, 237, 255, 259, 260, 262, 270, 273, 275, 283, 303, 309, 361, 364, 428, 498, 541, 542, 616, 641, 642, 853, 855, 859, 862, 867, 874, 1349, 1349, 1359, 1361, 1373, 1427, 1433, 1435, 1451, 1455, 1507, 1521], "ζ = 3/2": [54, 62, 81, 84, 87, 97, 101, 101, 114, 114, 126, 136, 139, 145, 154, 156, 160, 164, 173, 174, 178, 184, 188, 194, 196, 206, 208, 214, 236, 252, 255, 261, 263, 269, 272, 274, 288, 298, 305, 359, 367, 428, 498, 538, 544, 617, 641, 642, 851, 859, 861, 862, 864, 873, 1346, 1354, 1361, 1364, 1368, 1424, 1427, 1447, 1448, 1473, 1497, 1508]}, "(ζ, ζ, 0)": {"ζ = 0": [0, 0, 0, 26, 66, 66, 69, 74, 74, 126, 129, 133, 147, 157, 158, 161, 165, 165, 171, 172, 181, 182, 182, 183, 214, 214, 223, 231, 236, 256, 257, 257, 264, 276, 276, 278, 285, 306, 317, 361, 368, 428, 491, 543, 543, 618, 640, 642, 850, 850, 858, 862, 866, 876, 1347, 1347, 1359, 1363, 1394, 1428, 1440, 1440, 1453, 1463, 1463, 1496], "ζ = 1/3*": [47, 73, 76, 81, 86, 91, 101, 106, 107, 118, 119, 130, 130, 146, 149, 155, 156, 161, 163, 170, 182, 185, 189, 201, 205, 211, 213, 215, 231, 253, 254, 260, 262, 268, 273, 282, 288, 300, 306, 364, 365, 428, 498, 540, 543, 617, 640, 642, 852, 856, 859, 862, 866, 873, 1349, 1352, 1352, 1363, 1381, 1426, 1433, 1441, 1462, 1469, 1491, 1492], "ζ = 1/2": [54, 62, 81, 84, 87, 97, 101, 101, 114, 114, 126, 136, 139, 145, 154, 156, 160, 164, 173, 174, 178, 184, 188, 194, 196, 206, 208, 214, 236, 252, 255, 261, 263, 269, 272, 274, 288, 298, 305, 359, 367, 428, 498, 538, 544, 617, 641, 642, 851, 859, 861, 862, 864, 873, 1346, 1354, 1361, 1364, 1368, 1424, 1427, 1447, 1448, 1473, 1497, 1508]}, "(0, 0, ζ)": {"ζ = 0": [0, 0, 0, 26, 66, 66, 69, 74, 74, 126, 126, 129, 147, 147, 158, 165, 165, 168, 172, 172, 172, 181, 182, 182, 214, 214, 223, 223, 256, 257, 257, 259, 264, 264, 276, 276, 289, 306, 317, 361, 361, 431, 491, 543, 543, 618, 640, 640, 850, 850, 862, 862, 863, 876, 1347, 1347, 1363, 1363, 1364, 1428, 1440, 1440, 1453, 1453, 1496, 1539], "ζ = 3/4*": [46, 46, 46, 65, 70, 87, 87, 101, 101, 120, 120, 143, 151, 151, 158, 162, 162, 169, 169, 171, 174, 180, 188, 188, 205, 205, 211, 211, 246, 257, 257, 265, 265, 266, 274, 274, 280, 307, 315, 361, 361, 428, 495, 542, 542, 616, 641, 641, 852, 852, 862, 862, 865, 876, 1348, 1348, 1362, 1362, 1364, 1430, 1433, 1433, 1450, 1450, 1509, 1538], "ζ = 3/2": [64, 68, 70, 70, 99, 106, 106, 108, 108, 138, 138, 152, 157, 157, 157, 157, 162, 163, 168, 168, 180, 185, 185, 192, 192, 199, 199, 200, 237, 256, 259, 259, 265, 265, 274, 274, 280, 299, 311, 359, 359, 430, 499, 541, 541, 614, 643, 643, 856, 856, 860, 860, 868, 873, 1350, 1350, 1362, 1362, 1365, 1429, 1429, 1430, 1445, 1445, 1523, 1536]}}, "density_of_states": {"bin_width_cm-1": 100, "percent_of_modes": [11, 26, 20, 6, 3, 3, 5, 0, 9, 0, 0, 0, 0, 8, 9, 1]}, "mean_frequency_cm-1": 511, "mean_frequency_by_element_cm-1": {"Na": 173, "Rh": 237, "N": 827, "O": 461}, "debye_temperature_of_the_mean_frequency_K": 981, "widest_gap_cm-1": 470, "branch_groups": [{"branches": 39, "range_cm-1": [0, 317], "kinetic_energy_percent": {"O": 61, "Na": 23, "N": 11}}, {"branches": 2, "range_cm-1": [358, 369], "kinetic_energy_percent": {"O": 61, "N": 20, "Rh": 18}}, {"branches": 1, "range_cm-1": [427, 431], "kinetic_energy_percent": {"O": 45, "Rh": 42, "N": 13}}, {"branches": 1, "range_cm-1": [491, 499], "kinetic_energy_percent": {"N": 77, "O": 23}}, {"branches": 2, "range_cm-1": [538, 544], "kinetic_energy_percent": {"N": 82, "O": 18}}, {"branches": 1, "range_cm-1": [614, 618], "kinetic_energy_percent": {"N": 86, "O": 14}}, {"branches": 2, "range_cm-1": [639, 643], "kinetic_energy_percent": {"N": 81, "O": 13}}, {"branches": 6, "range_cm-1": [850, 876], "kinetic_energy_percent": {"O": 73, "N": 26}}, {"branches": 5, "range_cm-1": [1346, 1394], "kinetic_energy_percent": {"O": 51, "N": 49}}, {"branches": 7, "range_cm-1": [1424, 1539], "kinetic_energy_percent": {"N": 62, "O": 38}}], "zero_point_energy_meV_per_atom": 95.1, "vibrational_free_energy_meV_per_atom": {"50 K": 95, "100 K": 93, "200 K": 82, "298 K": 64, "600 K": -22, "1000 K": -187}, "vibrational_entropy_J_per_K_mol_atoms": {"50 K": 1.8, "100 K": 6.2, "200 K": 14.3, "298 K": 20.4, "600 K": 33.6, "1000 K": 45.0}, "isochoric_heat_capacity_J_per_K_mol_atoms": {"50 K": 3.8, "100 K": 9.0, "200 K": 14.2, "298 K": 16.7, "600 K": 21.0, "1000 K": 23.1}, "isochoric_specific_heat_at_298_K_J_per_g_K": 0.82, "mean_on_site_force_constant_N_per_m": {"Na": 47, "Rh": 496, "N": 775, "O": 395}, "rms_displacement_along_one_axis_at_298_K_Å": null, "rms_displacement_along_one_axis_at_0_K_Å": null, "rms_displacement_by_axis_at_298_K_Å": null}, "structure": {"cell": {"a": 7.945, "c": 14.718}, "sites": [["Na", "3a", 0, 0, 0], ["Na", "6c", 0, 0, 0.2328], ["Rh", "3b", 0, 0, 0.5], ["N", "18h", 0.1259, 0.8741, 0.5773], ["O", "18h", 0.1244, 0.8756, 0.6607], ["O", "18h", 0.1283, 0.8717, 0.1291]], "relaxed_in": "r²SCAN", "starting_structure": "a measured one from the Crystallography Open Database"}, "ground_state": {"method": "r²SCAN", "program": "dft", "energy_above_hull_meV_per_atom": 65, "magnetic_order": "none"}, "notes_on_the_results": {"notes": ["The zone's boundary is listed only where a wave doubles the cell. The softest mode there has 47% of its kinetic energy on O, 20% on Rh, 17% on N and 16% on Na, and moves the atoms mostly perpendicular to c.", "A mode at Γ or on the zone's boundary is too soft, beside the calculation's noise, to be sure of its frequency or that it's real, so the displacements are unsettled and may be far off, and the sums at 50 to 200 K are less sure than the rest."]}, "run_times": {"this_property": ["r²SCAN single point (22 atoms, 4×4×4 k-mesh): 15 s on 4 vCPUs (Intel Xeon).", "r²SCAN single point, 68 runs: from 7 s (22 atoms, 4×4×4 k-mesh) to 23 s (44 atoms, 32 k-points) on 16 vCPUs (AMD EPYC), summing to 18 min.", "r²SCAN DFPT permittivity and Born charges with their ground state (22 atoms, 50 k-points, further k-points of its own for the field's response): 13 s on 16 vCPUs (AMD EPYC).", "phonopy, phonon spectrum and thermal properties from given force constants (22 atoms): 4 s on 4 vCPUs (AMD EPYC).", "phonopy, phonon density of states from given force constants (22 atoms): 3 s on 4 vCPUs (AMD EPYC).", "phonopy, phonon dispersion from given force constants (22 atoms): 2 s on 4 vCPUs (AMD EPYC).", "Together these used 4.9 vCPU-hours."]}}